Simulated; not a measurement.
{"formula": "Al4TiO8", "space_group": "C2/m", "property": "point defect", "of": {"defect": "Ga on Ti's site"}, "method": {"name": "r²SCAN supercell at one k-point, searched from several starting structures in PBEsol, corrected for its size, and set against HSE06's band edges", "program": "VASP 6.6.1, with our DFT code for the band edges and the permittivity, and pydefect 0.10.1 for the correction", "known_error": "Twenty-four acceptors' levels were 0.26 eV from measured ones on average, and mostly too deep, and localised holes were up to 0.8 eV too deep; formation energies were 0.5 eV off for Schottky and Frenkel pairs, nearly all in halides, and a like calculation of neutral oxygen vacancies was 0.8 eV off."}, "notes": ["Charges from +1 to −1 were calculated, in a supercell of 104 atoms whose images lie 11.0 Å apart. There, at one mean-value k-point, away from Γ, VASP relaxed nine defect structures with PBEsol, and then, with r²SCAN, the best at each charge that the defect held. A relaxation stops, often at its first step in the second functional, once it is predicted to gain under 4 meV more in the first or 8 meV in the second, and that gain is counted. One that runs out of steps may have up to 50 meV left. The size correction (after Kumagai and Oba) uses a static permittivity of 8 to 43 by axis.", "Only the nearest neighbours are listed, so longer bonds may be left out. In such a compound of Ti, HSE06's gap may be too wide as well as too narrow, and the levels' depths err with it. The edges' error also passes into the formation energies of charged states, and of those with a shallow or localised carrier.", "The remaining notes are on the crystal's structure and ground state.", "The gap in r²SCAN is typically 20 to 30% too narrow, by our tests."], "caution": "Some of these results are doubtful; see the notes after them.", "values": {"host_band_gap_eV": 4.17, "stable_charges": [0, -1], "further_charges_may_be_stable": true, "transition_levels": [{"charges": "0/-1", "above_valence_band_eV": 1.6, "below_conduction_band_eV": 2.57, "kind": "hole localised at the defect"}], "formation_energy_with_fermi_level_at_valence_band_top_eV": {"+1": 1.77, "0": 1.3, "-1": 2.9}, "formation_energy_with_fermi_level_in_mid_gap_eV": 0.81, "growth_for_these_energies": {"favours_the_defect": "most", "chemical_potentials_from_elements_at_0_K_eV": {"Ga": -3.57, "Ti": -7.78}, "in_equilibrium_with": ["the phases into which the crystal would decompose, in its place", "O₂ gas at 1000 K and 1 bar", "solid TiO₂ from the Materials Project", "solid Ga₂O₃ from the Materials Project"]}, "unpaired_electrons": {"0": 1, "-1": 0}, "capture_of_a_carrier": {"charge_before": 0, "captures": "electron", "zero_phonon_line_eV": 2.57, "relaxation_energy_eV": 1.32, "mean_phonon_energy_meV": 70, "huang_rhys_factor": 18.8, "classical_barrier_to_nonradiative_capture_eV": 0.3, "emission_peak_if_radiative_eV": 1.26, "emission_width_at_300_K_eV": 0.76}}, "structure": {"cell": {"a": 11.724, "b": 2.935, "c": 9.248, "beta": 123.82}, "sites": [["Al", "4i", 0.238, 0, 0.6323], ["Al", "4i", 0.4631, 0, 0.2892], ["Ti", "2a", 0, 0, 0], ["O", "4i", 0.1047, 0, 0.6846], ["O", "4i", 0.1702, 0, 0.2259], ["O", "4i", 0.3564, 0, 0.5435], ["O", "4i", 0.439, 0, 0.0834]], "relaxed_in": "r²SCAN", "starting_structure": "a calculated one, made by putting other elements into a structure from the Materials Project or the Crystallography Open Database and relaxing it with the learned potential PET-OMat"}, "ground_state": {"method": "r²SCAN", "program": "our DFT code", "energy_above_hull_meV_per_atom": 21, "magnetic_order": "none"}, "notes_on_the_results": {"notes": ["Aligned by the mean electrostatic potential, HSE06's valence-band top lies 0.84 eV below r²SCAN's, and its conduction-band bottom 0.45 eV above r²SCAN's, whose gap is 2.88 eV with the supercell's settings. Unless it is said below, a deep level stays put while those edges move, so its depth changes by that edge's shift.", "At the level (0/−1) the hole is localised on a single O (one with 2 Al and 1 Ga neighbours). Its energy is taken from the orbital that it empties, in the distorted cell with that orbital filled, since r²SCAN would spread it out, and moves with the valence-band top from r²SCAN to HSE06. It isn't known whether the defect can turn positive, since no starting structure put a second hole into the first one's distortion.", "At a charge of −1, it has 6 O at 1.92 to 2.01 Å, where Ti had 6 O at 1.93 to 1.97 Å. At a charge of 0 the defect has the localised hole. 82% of its orbital is on one O. The O's 2 bonds to Al, of 1.83 Å, lengthen by 0.11 Å, and its bond to Ga, of 1.92 Å, lengthens by 0.15 Å.", "At a charge of +1 it or the atoms near it can rearrange, but the best such structure that was found misses being stable by 0.48 eV where it comes nearest: it has 6 O at 1.80 to 2.04 Å, where Ti had 6 O at 1.93 to 1.97 Å, and lies 0.3 Å off the site, and two O have formed a bond of 1.54 Å.", "These energies put the crystal 21 meV per atom above its competing phases of other formulas, which is within the functional's error, so it is taken as level with them, which narrows the chemical potentials' range or fixes them.", "At a charge of 0 the defect can capture an electron from the conduction-band bottom, which frees 2.57 eV. The atoms then move, by 1.7 amu^½ Å in mass-weighted distance, and give 1.32 eV to phonons, so the emission peaks at 1.26 eV. Of that relaxation, 0.44 eV is the correction for the cell's size, mostly for the ions' polarisation beyond it. The motion and its forces are only those within the cell. By the forces that set off that motion, the phonons' mean energy is 70 meV, and so the Huang–Rhys factor is 19. That makes the band 0.72 eV wide at half its height in the cold, and 0.76 eV at 300 K. The two states' parabolas cross 0.30 eV up, which is the classical barrier to capture without light. Any error in HSE06's gap passes into these energies. Stiff modes rule the phonons' mean energy, so the Huang–Rhys factor is a lower bound. The electron is taken from its band's edge, though by this method it first traps itself in this crystal, by 0.65 eV, which would lower the zero-phonon line by as much. In our tests in GaN, this method's emission peaks were 0.15 to 0.9 eV too low.", "By this method a hole also traps itself in the perfect crystal, by 1.10 eV, so no more than the rest of its depth binds it to the defect.", "O₂ is taken as no richer than at 1000 K and 1 bar, and all else is at 0 K. With the Fermi level less than 1.27 eV below the conduction-band bottom its energy is below zero, so it would form until it had pushed the Fermi level back."]}, "run_times": {"this_property": ["Our DFT code, r²SCAN single point (13 atoms, 80 k-points): 6 s on 4 vCPUs (Intel Xeon 6975P-C).", "Our DFT code, HSE06 single point with band energies (13 atoms, 108 k-points, bands at 3 k-points): 63 s on 16 vCPUs (AMD EPYC).", "Our DFT code, r²SCAN single point with band energies (13 atoms, 144 k-points, bands at 4 k-points): 9 s on 4 vCPUs (AMD EPYC).", "Our DFT code, r²SCAN DFPT Γ-point phonons, permittivity and Born charges with their ground state (13 atoms, 108 k-points, further k-points of its own for the field's response): 40 s on 4 vCPUs (Intel Xeon 6975P-C).", "pydefect, finite-size charge corrections, 14 runs: 2 to 4 s each on 4 vCPUs (AMD EPYC), summing to 39 s.", "Its runs, timed or not, include those on the perfect crystal, and any on an element, but not those behind its hull of competing phases."]}}